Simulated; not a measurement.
{"formula": "Sc3RhC4", "space_group": "C2/m", "property": "optical response and colour of a metal", "method": {"name": "r²SCAN", "program": "dft", "known_error": "In our tests on 21 metals, its reflectance near 633 nm missed the measured one by 4 percentage points in the median, but by 19 to 28 in copper, TiN and AuAl₂, and in an earlier test by 38 in VN."}, "notes": ["The spectrum is that of independent particles, without local fields or spin–orbit coupling. The free electrons' damping isn't calculated, but taken as 0.1 eV. The transitions between bands are smeared by 0.1 eV, and their lifetimes, which would smooth peaks and dips, are left out.", "A reflectance is a flat surface's at normal incidence, and the colour is that of its mirror reflection in daylight. They and ε are means over polarisations. The film is free-standing and has that mean ε, and the sunlight is AM1.5G. The sphere is far smaller than the wavelength, and a value for a range is a mean over photon energy. The dip is the lowest clear local minimum from 390 to 750 nm, and its place is only rough.", "The lowest plasmon is taken as the first energy at which ε₁ rises through zero with an ε₂ under 2, or under 5 if that zero is sharp. The strongest peak of energy loss can lie far higher. Over 8 eV ε₁ often grazes zero, so the plasmon can be many eV wide, and another zero could have counted. Its energy hasn't been tested against measurement."], "structure": {"cell": {"a": 5.606, "b": 12.251, "c": 5.605, "beta": 105.58}, "sites": [["Sc", "4g", 0, 0.1886, 0], ["Sc", "4h", 0, 0.3103, 0.5], ["Sc", "4i", 0.2398, 0, 0.7604], ["Rh", "4i", 0.2706, 0, 0.2708], ["C", "8j", 0.0784, 0.1287, 0.4179], ["C", "8j", 0.0816, 0.3708, 0.9216]], "relaxed_in": "r²SCAN", "starting_structure": "a measured one from the Crystallography Open Database"}, "values": {"unscreened_plasma_energy_of_free_electrons_eV": 2.08, "least_unscreened_plasma_energy_over_polarisations_eV": 1.42, "polarisation_of_plasmon_and_onset": "in the direction in which the crystal conducts best", "lowest_plasmon_eV": 13.89, "interband_onset_eV": null, "reflectance_percent": {"450 nm": 40, "550 nm": 46, "633 nm": 43, "650 nm": 42}, "permittivity_at_633_nm": {"ε1": 8.5, "ε2": 17}, "dip_in_reflectance": {"wavelength_nm": 670, "reflectance_percent": 42}, "interband_ε2": {"0.5 eV": 9.2, "0.75 eV": 20, "1 eV": 24, "1.25 eV": 22, "1.5 eV": 17, "2 eV": 18, "3 eV": 11, "5 eV": 9.0}, "colour_CIELAB": {"L*": 73, "a*": -1, "b*": 5, "C*": 5}, "sunlight_absorbed_by_an_opaque_piece_percent": 54, "daylight_through_a_10_nm_film_percent": 28, "width_of_hyperbolic_range_eV": 0.08, "absorption_of_a_small_sphere_in_water_um2_per_um3": {"400 to 700 nm": 14, "700 to 1350 nm": 5.8}, "mean_interband_ε2_from_800_to_2500_nm": 20}, "ground_state": {"method": "r²SCAN", "program": "dft", "energy_above_hull_meV_per_atom": 0, "magnetic_order": "none"}, "notes_on_the_results": {"notes": ["The DFT code found the electrons' ground state again for the spectrum, with its own PAW datasets, at the structure that an earlier build had relaxed. The spectrum's ε₁ includes, at each photon energy, the part from the empty bands above those that are summed, and from the atoms' cores where their datasets allow that.", "The free electrons' plasma energy is 2.08 eV (2.6 at 29° from a, 2.0 at 44° from c and 1.4 along b). The plasmon is given for light polarised in the direction in which the crystal conducts best. That polarisation's ε₁ first rises through zero at 0.48 eV, but with an ε₂ of 19 that is too damped to count as a plasmon. The lowest zero that is sharp, or has little loss, is the plasmon at 13.89 eV.", "Up to 8 eV, the mean ε₂ of the transitions between bands has a local peak of 25 at 1.1 eV. For light polarised in the direction in which the crystal conducts best, the ε₂ of the transitions between bands is already over 1 at 0.3 eV, the lowest energy that is looked at, so no onset is given. A clear window, in which it stays under 1 just above the plasmon, is looked for only where the plasmon lies under 5 eV.", "At 633 nm, by axis, ε is 5.8 + 9.9i at 48° from c, 8.3 + 10i along b and 11 + 32i at 33° from a. Depending on the polarisation, the reflectance runs from 36 to 57%, a contrast of 22 points by the unrounded values.", "The absorption of a small sphere of it in water has no strong, clear peak between 0.5 and 5 eV, but rises to 46 μm² per μm³ by 5 eV. The sphere's plasmon needs ε₁ near −3.5 and a small ε₂.", "From 0.40 eV to 0.48 eV the crystal is hyperbolic: ε₁ is negative for one polarisation and positive for another, and in both larger in size than ε₂. The loss matters least at 0.43 eV, where ε is −21 + 15i at 30° from c and 13 + 9.2i along b. Its lower end is set by the positive ε₁, and just beyond it ε is 9.1 + 10i along b. Its upper end is set by the negative ε₁, and just beyond it ε is −9.2 + 10i at 46° from c.", "ε₁ only grazes zero at the plasmon of 13.89 eV, so a small change in ε₁ would remove that crossing. At energies just above the plasmon it stays under 0.04, and it turns negative again at 14.02 eV. Its widest positive stretch after that is from 21.06 eV to the spectrum's end, at 24.00 eV."]}, "run_times": {"this_property": ["r²SCAN single point with independent-particle optics (16 atoms, 320 k-points, 102 empty bands, k·p interpolation between the k-points): 2.7 min on 16 vCPUs (Intel Xeon)."]}}